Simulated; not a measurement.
{"formula": "PbTeO3", "space_group": "P4_1", "property": "spin–orbit splittings at the band edges", "method": {"name": "r²SCAN with spin–orbit coupling", "program": "dft", "known_error": "In our tests on 11 semiconductors with no atom heavier than tellurium, r²SCAN's split-off energies were typically 5% under the measured ones (in Carrier and Wei, arXiv:cond-mat/0403409), while its gaps are usually too narrow, and its spin splittings have had only one test against measurement (Sakano et al., arXiv:1205.3005)."}, "notes": ["The bands, and so the gap, were made self-consistent with spin–orbit coupling, with no atom moved.", "Coordinates of k are in the reciprocal axes of the conventional cell.", "The remaining notes are on the crystal's structure and ground state.", "The gap in r²SCAN is typically 20 to 30% too narrow, by our tests.", "With spin–orbit coupling a gap in r²SCAN is usually too narrow, so it needn't be nearer the real one than the gap without."], "values": {"r²SCAN_gap_without_the_coupling_eV": 3.18, "r²SCAN_gap_with_the_coupling_eV": 2.99, "valence_top_at": "near k = (0.38, 0.04, 0)", "conduction_bottom_at": "near k = (0.5, 0.46, 0)", "valence_spin_splitting_meV": 25, "conduction_spin_splitting_meV": 58, "conduction_spin_splitting_coefficient_α_eV_Å": 0.66}, "structure": {"cell": {"a": 5.363, "c": 11.998}, "sites": [["Pb", "4a", 0.2442, 0.2441, 0], ["Te", "4a", 0.2497, 0.2562, 0.4913], ["O", "4a", 0.018, 0.6143, 0.3387], ["O", "4a", 0.0634, 0.8801, 0.9521], ["O", "4a", 0.1215, 0.4773, 0.5976]], "relaxed_in": "r²SCAN", "starting_structure": "a calculated one from the Materials Project"}, "ground_state": {"method": "r²SCAN", "program": "dft", "energy_above_hull_meV_per_atom": 0, "magnetic_order": "none"}, "notes_on_the_results": {"notes": ["Without the coupling, neither edge is a threefold level that lies clear of the other bands, so no split-off energy is given.", "Spins at the valence edge: the band's two branches lie 25 meV apart. The edge lies 0.154 Å⁻¹ from X, where time reversal makes them meet, and 17 meV higher than the band there. The mean of the two branches is higher at the edge too, and without the coupling the edge already lies 0.17 Å⁻¹ from X. So it has been moved by something besides the splitting, and no linear coefficient describes it. Close to X the band's branches part by 2αk, with α of 0.18 eV Å roughly along [3 2 0], 0.06 along [0 0 1], and next to nothing at right angles to both, which doesn't count as the edge's.", "Spins at the conduction edge: the band's two branches lie 58 meV apart. The edge lies 0.049 Å⁻¹ from M, where time reversal makes them meet, and 16 meV lower than the band there. Near M they part by 2αk, with a linear coefficient α of 0.66 eV Å across [0 0 1] and 0.43 along it. The spins mix Rashba's pattern with a radial one. Their component along any one axis makes up at most 43% of their squared length, with each direction of k weighted by its splitting squared. Rashba's pattern makes up 26% of the spins' squared length, with the same weights."]}, "run_times": {"this_property": ["r²SCAN+SOC single point with band energies (20 atoms, 36 k-points, with a search for the band edges over many further k-points): 1.7 min on 16 vCPUs (AMD EPYC)."]}}